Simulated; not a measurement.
{"formula": "HfZrO4", "space_group": "P-4m2", "property": "point defect", "of": {"defect": "interstitial H"}, "method": {"name": "HSE06 supercell at one k-point, with the atoms held where r²SCAN left them after a search in PBEsol, and corrected for its size", "program": "VASP 6.6.1, with our DFT code for the band gap and the permittivities, and pydefect 0.10.1 for the correction", "known_error": "Hydrogen's levels were 0.09 eV from measured ones on average in eight semiconductors, though in wide gaps it came out deep where a shallow state is also seen."}, "notes": ["Charges from +1 to −1 were calculated, in a supercell of 60 atoms whose images lie 9.6 Å apart. There, at one mean-value k-point, away from Γ, VASP relaxed twelve defect structures with PBEsol, and then, with r²SCAN, the best at each charge that the defect held. A relaxation stops, often at its first step in the second functional, once it is predicted to gain under 4 meV more in the first or 8 meV in the second, and that gain is counted. One that runs out of steps may have up to 50 meV left. The size correction (after Kumagai and Oba) uses a static permittivity of 17 to 104 by axis.", "VASP then ran HSE06 on four of the defect's structures and on the perfect cell, with the atoms held. Those are the states that were stable in r²SCAN or might become so, and the hybrid hasn't tested any other charge. The valence-band top is the perfect cell's highest level, moved by r²SCAN's step from its k-point to the true top, and the gap of 6.0 eV is HSE06's by our DFT code. These values leave out spin–orbit coupling, which hardly changes the ground state's gap.", "Only its likeliest places were calculated, so a lower one may have been missed. Only the nearest neighbours are listed, so longer bonds may be left out.", "The remaining notes are on the crystal's structure and ground state.", "The gap in r²SCAN is typically 20 to 30% too narrow, by our tests."], "caution": "Some of these results are doubtful; see the notes after them.", "values": {"host_band_gap_eV": 5.96, "stable_charges": [1, -1], "transition_levels": [{"charges": "+1/-1", "above_valence_band_eV": 4.07, "below_conduction_band_eV": 1.89}]}, "structure": {"cell": {"a": 3.589, "c": 5.215}, "sites": [["Hf", "1a", 0, 0, 0], ["Zr", "1c", 0.5, 0.5, 0.5], ["O", "2g", 0, 0.5, 0.1951], ["O", "2g", 0, 0.5, 0.6979]], "relaxed_in": "r²SCAN", "starting_structure": "an ordered model of a disordered alloy, made by putting other elements into a structure from the Materials Project or the Crystallography Open Database and relaxing it with the learned potential PET-OMat"}, "ground_state": {"method": "r²SCAN", "program": "our DFT code", "energy_above_hull_meV_per_atom": 38, "magnetic_order": "none"}, "notes_on_the_results": {"notes": ["As the Fermi level rises through the gap, the defect's charge goes from +1 to −1. (+1/−1) lies 4.07 eV above the valence-band top and 1.89 eV below the conduction-band bottom. It takes more than one electron at once (negative U), and there the charge 0 lies 1.43 eV higher.", "Counting from the valence-band top, the study from r²SCAN's energies, in the same gap, has (+1/−1) at 3.95 eV.", "At a charge of +1, it has 1 O at 0.99 Å. At a charge of −1, it has 2 Zr at 2.08 Å and 7 O at 2.17 to 2.46 Å.", "HSE06 often makes so wide a gap too narrow, by a few tenths of an eV or, in the widest, by over 2 eV, so levels may lie further from one edge or both than is given, and one just inside the true gap may be missed."]}, "run_times": {"this_property": ["Our DFT code, r²SCAN single point (6 atoms, 150 k-points): 4 s on 4 vCPUs (AMD EPYC).", "Our DFT code, HSE06 single point with band energies (6 atoms, 72 k-points, bands at 2 k-points): 11 s on 16 vCPUs (AMD EPYC).", "Our DFT code, r²SCAN single point with band energies (6 atoms, 256 k-points, bands at 4 k-points): 5 s on 4 vCPUs (AMD EPYC).", "Our DFT code, r²SCAN DFPT Γ-point phonons, permittivity and Born charges with their ground state (6 atoms, 150 k-points, further k-points of its own for the field's response): 18 s on 4 vCPUs (AMD EPYC).", "pydefect, finite-size charge corrections, 22 runs: 2 to 3 s each on 4 vCPUs (AMD EPYC), summing to 49 s.", "Its runs, timed or not, include those on the perfect crystal, and the semilocal search for the defect's structures."]}}